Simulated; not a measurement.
{"formula": "Ra2SmReO6", "space_group": "Fm-3m", "property": "relaxed structure and formation energy", "method": {"name": "r²SCAN", "program": "our DFT code", "known_error": "On compounds of trivalent lanthanides with 4f in the core in our tests, it missed measured volumes by 1.5% and five formation enthalpies by 0.1 eV per atom on average."}, "notes": ["DFT took every step of the relaxation. No distortion of lower symmetry was looked for, except any that an order of spins or orbitals brings, so the crystal may be unstable against one.", "The values with spin–orbit coupling rest on a further run, with no atom moved and the spins started along c. All the others leave it out. In our tests on six compounds, our DFT code and VASP differed by 0.01 eV per atom on average in the coupling's effect on the formation energy. The coupling's change in the states at the Fermi level is from a coarse mesh of k-points, which in our tests left it up to 0.06 per eV per atom off.", "The hull is built from a list of measured and predicted phases of these elements, in the same method. Most of those were relaxed by a learned potential and then loosely by DFT, which in a few left the potential's cell as it was.", "The states at the Fermi level are averaged over about 0.1 eV.", "The formation energy is relative to bcc Ra, rhombohedral Sm, hcp Re and O₂ molecules.", "Nearly all the compounds of Ra from which the hull is built are copies of like elements' compounds, so a missing competing phase is likelier than usual.", "Sm is calculated as trivalent, with its 4f electrons held in the core, so their moment and levels are left out. Its PAW file is pslibrary's, regenerated with an added f projector that was set by agreement with VASP.", "Holding 4f in the core leaves false steps in formation energy from one lanthanide to the next. In our tests against measurement, and relative to La₂O₃, the sesquioxides in plain r²SCAN are bound too weakly by 0.4 eV for each Pr, 0.25 for Nd and 0.1 for Sm, and too strongly by up to 0.1 for Tb to Er and 0.2 for Tm. Gd's and Lu's, with 4f in the valence, are 0.15 and 0.2 too weak on that scale. The steps are smaller in alloys. The energy above the hull mostly cancels these steps. A frozen 4f shell overstates the lanthanides' contraction.", "Radium has no stable isotope, so this crystal is radioactive.", "Without a U, r²SCAN can turn an insulating oxide or halide with moments into a metal.", "Its values with spin–orbit coupling are our DFT code's without it, plus the changes that VASP finds in r²SCAN, since our DFT code can't add it with our PAW files that hold 4f electrons in the core.", "The magnetic orders were compared without spin–orbit coupling, which is strong on Re, and can change which is lowest.", "r²SCAN can give a metal moments that are too large, or that the real one lacks, and can choose the wrong order."], "structure": {"cell": {"a": 8.559}, "sites": [["Ra", "8c", 0.25, 0.25, 0.25], ["Sm", "4a", 0, 0, 0], ["Re", "4b", 0.5, 0.5, 0.5], ["O", "24e", 0.2696, 0, 0]], "relaxed_in": "r²SCAN", "before_relaxation": {"source": "a calculated one, made by putting other elements into a structure from the Materials Project or the Crystallography Open Database, with its cell estimated from like compounds, by learned potentials and a fit to DFT's volumes", "space_group": "C2/m", "cell": {"a": 10.479, "b": 6.052, "c": 6.054, "beta": 125.21}, "sites": [["Ra", "4i", 0.2498, 0, 0.7501], ["Sm", "2a", 0, 0, 0], ["Re", "2d", 0, 0.5, 0.5], ["O", "4i", 0.2683, 0, 0.2564], ["O", "8j", 0.0059, 0.2683, 0.2743]]}}, "values": {"formation_energy_eV_per_atom": -2.809, "energy_above_hull_meV_per_atom": 0, "band_gap_eV": 0.0, "states_at_fermi_level_per_eV_per_atom": 0.43, "unenhanced_sommerfeld_coefficient_mJ_per_K2_per_mol_of_atoms": 1.01, "density_g_per_cm3": 9.37, "volume_Å3_per_atom": 15.67, "magnetic_order_without_4f_moments": "antiferromagnetic", "kind_of_order_is_decided_in_this_method": true, "net_moment_without_4f_moments_μB_per_formula_unit": 0.0, "formation_energy_with_spin_orbit_eV_per_atom": -2.791, "band_gap_with_spin_orbit_eV": 0.0, "states_at_fermi_level_with_spin_orbit_per_eV_per_atom": 0.34, "dimensions_of_bonding": 3, "is_polar": false, "nearest_neighbours_Å": {"Re–O": 1.97, "Sm–O": 2.31, "Ra–O": 3.03}, "neighbours": {"Ra": "12 O at 3.03 Å [RaO₁₂ cuboctahedron]", "Sm": "6 O at 2.31 Å [SmO₆ octahedron]", "Re": "6 O at 1.97 Å [ReO₆ octahedron]", "O": "1 Re at 1.97 Å, 1 Sm at 2.31 Å and 4 Ra at 3.03 Å"}, "shortest_distances_of_other_pairs_Å": {"Ra–Sm": 3.71, "Ra–Re": 3.71}, "lowest_mixture_of_other_formulas": [{"formula": "Ra2ReO5", "space_group": "Pnma", "share_of_atoms": 0.667, "formation_energy_eV_per_atom": -2.497, "structure_is_by_analogy": true}, {"formula": "RaSm2O4", "space_group": "Pnma", "share_of_atoms": 0.233, "formation_energy_eV_per_atom": -3.409, "structure_is_by_analogy": true}, {"formula": "Sm2O3", "space_group": "Ia-3", "share_of_atoms": 0.083, "formation_energy_eV_per_atom": -3.729, "structure_is_from": "the Materials Project"}, {"formula": "Re", "share_of_atoms": 0.017}], "energy_above_that_mixture_meV_per_atom": -38}, "notes_on_the_results": {"notes": ["The crystal's relaxation began in space group C2/m with 10 atoms in the primitive cell, and ended within 0.03 Å of the higher symmetry of space group Fm-3m.", "Through its 12 O, Ra shares faces with 6 Ra, 4 Sm and 4 Re, and corners with 12 Ra. Through its 6 O, Sm shares faces with 8 Ra, and corners with 6 Re. Through its 6 O, Re shares faces with 8 Ra, and corners with 6 Sm.", "No other structure of this formula was found to lie lower."]}, "run_times": {"relaxation_and_ground_state": ["Our DFT code, r²SCAN single point, 8 runs: from 10 s (10 atoms, 5×5×5 k-mesh, light settings) to 51 s (10 atoms, 4×4×4 k-mesh, spin-polarised) on 4 vCPUs (Intel Xeon), summing to 4.0 min.", "Our DFT code, r²SCAN single point, 2 runs (20 atoms, 64 k-points, spin-polarised, light settings): 9 to 26 s each on 16 vCPUs (Intel Xeon).", "Our DFT code, r²SCAN relaxation, 8 runs (spin-polarised): from 17 s (10 atoms, 8×8×8 k-mesh, 2 steps) to 7.6 min (20 atoms, 256 k-points, 6 steps) on 16 vCPUs, summing to 36 min.", "Our DFT code, r²SCAN single point with band energies (20 atoms, 256 k-points, bands at 232 k-points, spin-polarised): 2.6 min on 16 vCPUs (Intel Xeon)."]}}